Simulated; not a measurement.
{"fragment": "Ru(PF3)3", "formula": "RuP3F9", "face": "CsCl-type RuSi(110)", "about": "Part of a network of reactions for the thermal atomic layer deposition of RuSi on itself. The slab was cut from the crystal at rev-vdW-DF2's lattice (a = 2.931 Å), and is 6.3 Å thick, with its lowest 50% of atoms held and Ru and Si outermost. In rev-vdW-DF2 it had the lowest surface energy of 8 endings of 5 low-index faces that aren't polar, each in its smallest cell, at chemical potentials midway between those of the film's equilibria with its two neighbouring solids. In rev-vdW-DF2's tests of this slab with Cl, CO and an adatom, a finer k-mesh than the energies' moved an energy of adsorption by up to 0.03 eV (1.5%), a wider cell (where the site was the same) by 0.02 eV (1.1%), and more held layers by 0.04 eV (2.2%), where the percentages are of those energies' mean size. The film is taken to be this form of the crystal, though it may grow in another, or be amorphous.", "method": "Plane-wave PAW DFT. rev-vdW-DF2 made the structures and vibrations, from starts that learned potentials proposed, and r²SCAN+rVV10, optB88-vdW and RPBE are single points on those structures. optB88-vdW is close kin to rev-vdW-DF2, so their agreement shows little, and RPBE has no dispersion, so it binds large fragments too weakly. A star marks what is adsorbed. Each fragment is alone in its cell on a clean face, where a film that grows is crowded and rough. Energies are electronic, with no zero-point energy unless they say so. The slab is Ru56Si56, with its lowest 56 atoms held, in a cell of 1.70 nm² by 25 Å, with a dipole correction. Its k-mesh is 2×2 shifted for structures and 3×3 for energies, which are extrapolated from a Gaussian smearing of 0.2 eV. Each energy had a search for lower electronic states. rev-vdW-DF2's also tested for a magnet, and the other methods have spin only where it found one. Free molecules and solids were relaxed in rev-vdW-DF2 too, in cells and meshes of their own, and each method has one cutoff for them and the slab. Atoms count as bonded within 1.22 times the sum of their covalent radii plus 0.1 Å, and hollows of different stacking aren't told apart. Wavenumbers are with the slab held still, so by the reduced mass the stretch of a bond to one of its atoms is too low, by up to about half where that atom is much the lighter.", "search": "The learned potential PET-MAD relaxed 112 starts, which were made by docking it at random sites. It then tried 96 changes to the lowest. Another learned potential relaxed 144 more starts. DFT relaxed 4 of the proposed structures.", "known_errors": ["Against 9 binding energies of H, O and small molecules on Ru, Rh and Ir, derived from measurements, the mean absolute error was 0.33 eV (29% of the mean size) in rev-vdW-DF2, 0.49 (43%) in r²SCAN+rVV10, 0.33 (29%) in optB88-vdW and 0.29 (25%) in RPBE. In rev-vdW-DF2, all of them were too strong. RPBE's error is mostly that of NH₃ and two alkanes, which it binds too weakly or not at all. In rev-vdW-DF2, 7 differences between them of over 0.2 eV (0.61 on average) were 25% off, and 100% had the right sign. So rev-vdW-DF2 missed our pass mark (0.2 eV and 25%, with differences under 50% off and 85% right in sign). Trends between faces are barely tested. No measured case had a halogen, a precursor or a large ligand, or was on Mo or a compound.", "In all 26 whole reactions that were checked against tabulated enthalpies (of metal halides, carbonyls and RuO₄), all four methods put the way from the gaseous precursor to the film too far uphill, by a mean 1.6 to 1.9 eV a molecule (47% to 57% of the mean size). Their spread doesn't show this error, and how it's shared among the steps is unknown.", "A random 75 early fragments were searched again, about three times as hard and from another seed. In rev-vdW-DF2 that found a state over 0.1 eV lower (3% of a mean formation energy) in 6 of them, by at most 0.8 eV. The larger ones among them had had about 50 to 65 starts on PET-MAD, where later ones have 112."], "first_starts_that_became_something_else_on_PET-MAD": {"Ru(PF2)(PF3)2* + F*": 28, "Ru(PF2)2(PF3)* + 2 F*": 13, "Ru(PF2)2F(PF3)* + F*": 8, "Ru(PF2)(PF)F(PF3)* + 2 F*": 3, "others": 12}, "formation_energy_eV": {"reaction": "Ru(solid) + 9 HF(g) + 3 PH3(g) → Ru(PF3)3* + 9 H2(g)", "rev-vdW-DF2": -7.5, "r²SCAN+rVV10": -8.6, "optB88-vdW": -8.0, "RPBE": -4.81, "range": "3.79 eV, 52% of their mean size (1.10 eV without RPBE)", "signs": "agree"}, "in_rev-vdW-DF2": {"bonded": "Ru to 2 Ru and 2 Si", "bonds_to_the_slab_Å": {"Ru1–Si(s)": [2.46, 2.47], "Ru1–Ru(s)": [3.0, 3.0]}, "own_bonds_Å": {"Ru1–P3": 2.22, "F2–P3": 1.59, "P3–F4": 1.58, "P3–F5": 1.59, "Ru1–P7": 2.21, "F6–P7": 1.59, "P7–F8": 1.58, "P7–F9": 1.58, "Ru1–P11": 2.21, "F10–P11": 1.58, "P11–F12": 1.58, "P11–F13": 1.59}, "bader_charge_e": -0.44, "bader_charges_e": {"Ru1": -0.25, "F2": -0.81, "P3": 2.34, "F4": -0.79, "F5": -0.81, "F6": -0.81, "P7": 2.34, "F8": -0.79, "F9": -0.81, "F10": -0.79, "P11": 2.34, "F12": -0.81, "F13": -0.81}, "work_function_eV": {"clean": 5.13, "with_it": 5.43}, "d_band_centre_of_the_bonded_atoms_when_clean_eV": -1.32, "largest_move_of_a_slab_atom_Å": 0.07, "wavenumbers_cm-1": "13 36 36 45 49 50 60 65 74 79 87 129 176 192 194 201 207 210 283 296 305 334 340 352 357 370 373 483 488 500 761 768 788 792 800 808 809 816 858", "poses_and_their_eV_above_it_on_the_structures_mesh": [["Ru to 2 Ru and 2 Si", 0.0], ["Ru to 2 Ru and 2 Si", 0.06]], "structure_Å": "Ru1 0.00 0.00 1.98; F2 3.06 0.73 3.07; P3 1.52 1.09 3.18; F4 1.41 1.01 4.75; F5 1.67 2.66 3.07; F6 -0.67 -3.16 2.77; P7 0.23 -1.88 3.10; F8 -0.07 -1.85 4.65; F9 1.62 -2.63 3.20; F10 -1.79 0.53 4.65; P11 -1.71 0.83 3.10; F12 -1.96 2.39 3.21; F13 -3.21 0.40 2.76; Si(s) 1.18 0.84 -0.01; Si(s) -1.26 -0.89 0.04; Ru(s) 1.19 -1.73 -0.17; Ru(s) -1.23 1.70 -0.17"}, "run_times": ["a search for a fragment's poses with the learned potential PET-MAD (125 atoms): 1,919 s on 16 vCPUs (Intel Xeon).", "relaxations with a learned potential, and not DFT (125 atoms): 16 s on one shared H100.", "rev-vdW-DF2 relaxation of a slab, 5 runs (112 to 125 atoms): 51 to 441 s each on 16 vCPUs (AMD EPYC, Intel Xeon).", "rev-vdW-DF2 single point on a slab, with a search for lower electronic states, 3 runs (112 to 125 atoms): 32 to 1,339 s each on 16 vCPUs (AMD EPYC, Intel Xeon).", "r²SCAN+rVV10 single point on a slab, with a search for lower electronic states, 2 runs (112 to 125 atoms): 232 to 258 s each on 16 vCPUs (AMD EPYC).", "optB88-vdW single point on a slab, with a search for lower electronic states, 2 runs (112 to 125 atoms): 64 to 216 s each on 16 vCPUs (AMD EPYC, Intel Xeon).", "RPBE single point on a slab, with a search for lower electronic states, 2 runs (112 to 125 atoms): 51 to 65 s each on 16 vCPUs (AMD EPYC).", "rev-vdW-DF2 force constants of an adsorbate by finite differences in the DFT code, 3 runs (125 atoms): 962 to 1,086 s each on 16 vCPUs (Intel Xeon)."]}